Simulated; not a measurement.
{"material": "amorphous Ba₀.₈Ga₀.₂O₀.₉₄N₀.₁ on GaN", "family": "amorphous insulators on GaN and silicon carbide", "design": {"channel": "GaN", "host": "Ba", "guest": "Ga", "share": 0.2, "nitrogen": 0.1}, "what": "one cell of amorphous Ba₀.₈Ga₀.₂O₀.₉₄N₀.₁", "formula": "Ba37Ga9N5O43", "method": "Quenched from the melt with the learned potential PET-MAD, which also gave the vibrations, and relaxed with its cell in r²SCAN (our DFT code). The gap with vibrations is from one snapshot, so its difference from the gap at rest is noisy. A gap is at Γ. It passes over one filled level for every 20 anions, and up to as many empty ones that are spread over fewer than ten atoms. The optical permittivity is from r²SCAN in VASP.", "check_against_measurements": {"summary": "Barriers for holes were compared with 18 photoemission values from three groups, mostly of simple oxides on GaN. A change of insulator within one group's values was 0.63 eV off, against 1.03 eV for predicting no change, but among the metal oxides alone it was hardly better than predicting no change. Barriers for electrons failed the same check (1.6 eV off, no better than no change), and oxynitrides, the interface's own dipole and the other properties are unchecked.", "properties": {"barrier for holes": {"bar": "missed, with an error in a change of 0.63 eV, where 0.5 was allowed and predicting no change gives 1.03", "least_change_taken_as_resolved": "0.65 eV"}}, "failed": {"barrier for electrons": "an error in a change of 1.63 eV, against a bar of 0.50 and 1.60 for predicting no change"}}, "known_limit": "Against 12 measured cases on GaN and SiC, ten of this method's conduction edges were within about 0.8 eV, as often high as low. MgO's was about 3 eV too low, and that of an oxide of Al and Ti 1.5 eV too high. So a change in the barrier for electrons between insulators was no better than predicting none.", "caveats": ["By our own rule, a cell is partly crystallised if its cations' strongest Bragg peak is over half a perfect crystal's. Glassy ones have 0.15 to 0.4 of it, and some lie between.", "The hybrid's gaps of these glasses can miss those of real films by about 2 eV either way. Silica's is 9.9 eV against a measured 8.9 (Afanas'ev and Stesmans, 2000), and MgO's barriers on GaN are 2.3 eV for holes and 0.1 for electrons, against a measured 1.2 and 2.8 (Supardan and colleagues, 2019)."], "quench_ps": 13.8, "partly_crystallised": false, "gap_ev": {"r2scan": 0.989, "hse06": 1.624, "dielectric_dependent_pbe0": 2.404, "dielectric_dependent_pbe0_with_vibrations": 2.391}, "cations": {"Ba": {"anions_around": 5.027, "median_bond_angstrom": 2.691}, "Ga": {"anions_around": 3.667, "median_bond_angstrom": 1.857}}, "largest_force_left_ev_angstrom": 0.19, "structure_from_learned_potential": {"lattice_angstrom": [[13.032, 0.0, 0.0], [0.0, 13.032, 0.0], [0.0, 0.0, 13.032]], "sites_fractional": [["N", 0.6821, 0.6113, 0.4212], ["Ba", 0.2635, 0.8512, 0.2583], ["Ba", 0.6457, 0.9512, 0.1641], ["O", 0.3059, 0.7562, 0.8469], ["Ba", 0.7305, 0.4455, 0.5637], ["Ba", 0.9427, 0.4949, 0.044], ["N", 0.6307, 0.6939, 0.913], ["N", 0.4967, 0.7529, 0.6433], ["O", 0.3663, 0.2358, 0.3845], ["Ga", 0.07, 0.6509, 0.2311], ["Ba", 0.9669, 0.5812, 0.7592], ["O", 0.301, 0.8353, 0.4652], ["Ba", 0.4773, 0.7669, 0.4518], ["O", 0.1946, 0.6282, 0.2981], ["Ba", 0.2659, 0.428, 0.043], ["Ba", 0.0227, 0.5467, 0.4791], ["Ba", 0.246, 0.7503, 0.6522], ["O", 0.7726, 0.7847, 0.0957], ["Ba", 0.6153, 0.395, 0.0373], ["N", 0.1658, 0.9885, 0.37], ["Ba", 0.1077, 0.3335, 0.8007], ["Ba", 0.23, 0.9346, 0.9418], ["O", 0.5957, 0.3536, 0.2259], ["O", 0.7565, 0.0732, 0.2481], ["O", 0.2811, 0.6319, 0.0763], ["Ga", 0.7011, 0.6797, 0.0382], ["O", 0.0946, 0.3705, 0.4544], ["O", 0.8221, 0.717, 0.7593], ["Ba", 0.1532, 0.6857, 0.9526], ["O", 0.6675, 0.5544, 0.7202], ["Ba", 0.8436, 0.1648, 0.0818], ["O", 0.441, 0.9948, 0.2376], ["N", 0.9581, 0.5743, 0.2612], ["O", 0.0323, 0.9393, 0.938], ["O", 0.1828, 0.313, 0.1963], ["O", 0.8368, 0.8312, 0.4632], ["O", 0.0139, 0.0637, 0.1886], ["O", 0.412, 0.8936, 0.0281], ["Ba", 0.2635, 0.4029, 0.3565], ["Ba", 0.6781, 0.224, 0.3457], ["Ba", 0.4431, 0.065, 0.4244], ["Ba", 0.7978, 0.3356, 0.8264], ["O", 0.1281, 0.1578, 0.6746], ["Ga", 0.3095, 0.6118, 0.2141], ["O", 0.824, 0.3392, 0.4079], ["Ba", 0.6997, 0.7254, 0.5901], ["O", 0.589, 0.0291, 0.836], ["Ba", 0.4533, 0.8951, 0.7867], ["Ba", 0.3942, 0.194, 0.9018], ["O", 0.1468, 0.9277, 0.6255], ["O", 0.9193, 0.4579, 0.6253], ["Ga", 0.2155, 0.9431, 0.4952], ["Ga", 0.054, 0.0514, 0.3199], ["O", 0.8709, 0.3461, 0.1356], ["O", 0.7401, 0.0133, 0.0054], ["Ba", 0.8135, 0.0164, 0.4272], ["Ba", 0.423, 0.2481, 0.1914], ["O", 0.632, 0.0755, 0.4755], ["O", 0.7644, 0.2629, 0.655], ["O", 0.3001, 0.0466, 0.5609], ["Ba", 0.189, 0.1904, 0.4769], ["O", 0.9592, 0.2407, 0.8835], ["O", 0.2953, 0.0268, 0.7915], ["O", 0.0728, 0.6759, 0.6279], ["Ba", 0.5421, 0.5414, 0.2848], ["Ba", 0.4883, 0.6137, 0.7658], ["Ba", 0.6791, 0.0962, 0.6663], ["O", 0.088, 0.7609, 0.1461], ["Ga", 0.634, 0.095, 0.9529], ["O", 0.4378, 0.3449, 0.0133], ["O", 0.3065, 0.0897, 0.0605], ["Ga", 0.2177, 0.0489, 0.679], ["Ba", 0.9549, 0.8411, 0.616], ["O", 0.5319, 0.096, 0.0573], ["Ba", 0.9488, 0.8926, 0.0978], ["O", 0.2249, 0.2739, 0.9224], ["Ba", 0.4518, 0.7152, 0.0387], ["O", 0.6591, 0.5871, 0.1329], ["O", 0.8345, 0.9797, 0.7036], ["O", 0.6836, 0.2268, 0.9429], ["O", 0.412, 0.7033, 0.2514], ["Ba", 0.7542, 0.8797, 0.8616], ["Ba", 0.7839, 0.4643, 0.2656], ["Ba", 0.9366, 0.2713, 0.5589], ["Ba", 0.9986, 0.3099, 0.2876], ["O", 0.0912, 0.5105, 0.9123], ["Ba", 0.805, 0.7189, 0.3115], ["Ga", 0.731, 0.6236, 0.8279], ["O", 0.9879, 0.1392, 0.4059], ["O", 0.3638, 0.4823, 0.22], ["Ga", 0.4197, 0.0141, 0.0993], ["Ba", 0.9821, 0.0672, 0.7993], ["O", 0.8086, 0.5353, 0.9105], ["Ba", 0.1364, 0.1784, 0.0666]]}, "structure_after_r2scan": {"lattice_angstrom": [[12.821, -0.576, -0.048], [-0.576, 13.07, -0.14], [-0.048, -0.14, 12.736]], "sites_fractional": [["N", 0.7404, 0.5568, 0.4312], ["Ba", 0.3043, 0.8701, 0.2688], ["Ba", 0.6162, 0.9143, 0.1725], ["O", 0.3228, 0.7529, 0.813], ["Ba", 0.7093, 0.3989, 0.5624], ["Ba", 0.9724, 0.4546, 0.0474], ["N", 0.6336, 0.6621, 0.9256], ["N", 0.5206, 0.7496, 0.6385], ["O", 0.3748, 0.2765, 0.4026], ["Ga", 0.0947, 0.6834, 0.2144], ["Ba", 0.9654, 0.573, 0.7675], ["O", 0.3334, 0.868, 0.4964], ["Ba", 0.5207, 0.8245, 0.4568], ["O", 0.2325, 0.6713, 0.2612], ["Ba", 0.2976, 0.4599, 0.0113], ["Ba", 0.9757, 0.5255, 0.4829], ["Ba", 0.237, 0.7291, 0.6219], ["O", 0.7546, 0.7814, 0.1164], ["Ba", 0.635, 0.3841, 0.0351], ["N", 0.2219, 0.0206, 0.3871], ["Ba", 0.1101, 0.3491, 0.7796], ["Ba", 0.1804, 0.9693, 0.0252], ["O", 0.5998, 0.3542, 0.2328], ["O", 0.7757, 0.029, 0.2273], ["O", 0.3404, 0.6653, 0.0512], ["Ga", 0.69, 0.6621, 0.0586], ["O", 0.0766, 0.3604, 0.4359], ["O", 0.8228, 0.6919, 0.7711], ["Ba", 0.185, 0.7029, 0.9486], ["O", 0.6572, 0.5244, 0.7228], ["Ba", 0.8243, 0.129, 0.0385], ["O", 0.4652, 0.0418, 0.2586], ["N", 0.9939, 0.585, 0.25], ["O", 0.9523, 0.9768, 0.979], ["O", 0.1332, 0.37, 0.1428], ["O", 0.8288, 0.828, 0.4544], ["O", 0.0686, 0.0667, 0.1962], ["O", 0.3737, 0.9227, 0.0776], ["Ba", 0.1855, 0.4704, 0.3011], ["Ba", 0.6628, 0.1869, 0.2803], ["Ba", 0.4402, 0.1038, 0.444], ["Ba", 0.8004, 0.32, 0.8114], ["O", 0.1173, 0.1668, 0.6722], ["Ga", 0.3613, 0.6453, 0.1926], ["O", 0.8102, 0.2822, 0.3933], ["Ba", 0.713, 0.6939, 0.5957], ["O", 0.5053, 0.0364, 0.8303], ["Ba", 0.4139, 0.9083, 0.7113], ["Ba", 0.385, 0.1967, 0.9005], ["O", 0.1509, 0.927, 0.6302], ["O", 0.91, 0.4232, 0.6447], ["Ga", 0.2383, 0.9648, 0.5172], ["Ga", 0.0982, 0.0485, 0.3331], ["O", 0.8509, 0.2994, 0.1324], ["O", 0.6532, 0.9554, 0.9832], ["Ba", 0.7998, 0.0091, 0.4315], ["Ba", 0.4003, 0.2963, 0.2055], ["O", 0.6057, 0.0069, 0.4926], ["O", 0.7612, 0.2167, 0.6447], ["O", 0.313, 0.0698, 0.611], ["Ba", 0.2086, 0.2322, 0.4925], ["O", 0.9703, 0.2552, 0.8914], ["O", 0.1969, 0.0387, 0.8412], ["O", 0.0548, 0.6662, 0.6088], ["Ba", 0.554, 0.5348, 0.3063], ["Ba", 0.4857, 0.6081, 0.7624], ["Ba", 0.6732, 0.0533, 0.6886], ["O", 0.1076, 0.8, 0.1367], ["Ga", 0.5935, 0.0711, 0.9411], ["O", 0.4506, 0.3556, 0.0053], ["O", 0.3075, 0.1319, 0.0858], ["Ga", 0.1981, 0.0603, 0.7015], ["Ba", 0.9557, 0.8406, 0.6094], ["O", 0.5368, 0.1233, 0.0636], ["Ba", 0.9281, 0.9082, 0.1546], ["O", 0.2315, 0.3016, 0.9021], ["Ba", 0.466, 0.7985, 0.9629], ["O", 0.6882, 0.5657, 0.1573], ["O", 0.8377, 0.9539, 0.7144], ["O", 0.6916, 0.1768, 0.9039], ["O", 0.4655, 0.7321, 0.2552], ["Ba", 0.7851, 0.8492, 0.8878], ["Ba", 0.7965, 0.4378, 0.2694], ["Ba", 0.9323, 0.2431, 0.5549], ["Ba", 0.9725, 0.2467, 0.2784], ["O", 0.1104, 0.5277, 0.9049], ["Ba", 0.8212, 0.6965, 0.3063], ["Ga", 0.7282, 0.5904, 0.8389], ["O", 0.998, 0.0988, 0.414], ["O", 0.3695, 0.506, 0.2149], ["Ga", 0.4177, 0.0558, 0.122], ["Ba", 0.9793, 0.0727, 0.807], ["O", 0.8116, 0.5034, 0.9096], ["Ba", 0.1207, 0.2131, 0.0379]]}, "run_times": ["r²SCAN and HSE06 on the channel's crystal in our DFT code (4 atoms): 11 s on 16 vCPUs (Intel Xeon).", "melt, quench and vibrations of the glass with PET-MAD, 6 runs (94 atoms): 1,491 to 1,587 s each on 4 vCPUs (AMD EPYC).", "r²SCAN relaxation of the glass in our DFT code, 6 runs (94 atoms): 520 to 1,796 s each on 16 vCPUs (Intel Xeon).", "levels of the glass in our DFT code, once with HSE06 and twice with dielectric-dependent PBE0, 6 runs (94 atoms): 467 to 1,024 s each on 16 vCPUs (Intel Xeon).", "melt and quench of the insulator on the channel with PET-MAD, 10 runs (279 atoms): 1,091 to 1,569 s each on 16 vCPUs (AMD EPYC).", "r²SCAN relaxation of the stack in our DFT code, 10 runs (369 atoms): 704 to 2,047 s each on 16 vCPUs (AMD EPYC, Intel Xeon)."]}